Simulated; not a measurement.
{"formula": "SrCu2(BO3)2", "space_group": "I-42m", "property": "refractive index and optical absorption", "method": {"name": "r²SCAN by independent particles, moved to HSE06's gap, without excitons, local fields, phonons or spin–orbit coupling", "program": "dft", "known_error": "We have no test on magnets, and in our tests on 54 other crystals with direct gaps over 1.2 eV, it missed the refractive index measured below the gap by 3% on average."}, "notes": ["The onsets share the error of HSE06's gap. In our tests on nine magnetic oxides of copper, HSE06's gap was always wider than the measured one, by 1.4 eV on average.", "Coordinates of k are in the reciprocal axes of the conventional cell.", "The remaining notes are on the crystal's structure and ground state.", "A non-collinear magnetic order, of which none was calculated, may be lower.", "r²SCAN can choose the wrong magnetic order, or give one to a crystal that really has none."], "caution": "Some of these results are doubtful; see the notes after them.", "values": {"refractive_index_at_long_wavelengths": 1.73, "electronic_permittivity": 3.0, "refractive_index_at_589_nm": 1.76, "refractive_index_at_589_nm_by_polarisation": {"across c": 1.84, "along c": 1.61}, "birefringence_at_long_wavelengths": 0.21, "birefringence_at_589_nm": 0.241, "abbe_number": 31, "onset_of_direct_absorption_at_1_per_μm_eV": 3.98, "onset_above_band_gap_eV": 0.13, "onset_of_direct_absorption_at_10_per_μm_eV": 3.99, "direct_absorption_at_589_nm_per_μm": 0, "efficiency_of_an_ideal_solar_cell_0.5_μm_thick_by_direct_absorption_percent": 0.0}, "structure": {"cell": {"a": 8.994, "c": 6.689}, "sites": [["Sr", "4c", 0, 0.5, 0], ["Cu", "8i", 0.1149, 0.1149, 0.2203], ["B", "8i", 0.2042, 0.2042, 0.759], ["O", "8i", 0.0984, 0.0984, 0.7911], ["O", "16j", 0.1462, 0.3281, 0.244]], "relaxed_in": "r²SCAN", "starting_structure": "a measured one from the Crystallography Open Database"}, "ground_state": {"method": "r²SCAN", "program": "dft", "energy_above_hull_meV_per_atom": 35, "magnetic_order": "antiferromagnetic"}, "notes_on_the_results": {"notes": ["Every transition is moved up by 2.36 eV, which makes the least direct gap 3.98 eV, as in HSE06. The band gap in HSE06 is 3.84 eV, and without phonons nothing is absorbed between the two.", "The transition across r²SCAN's least direct gap, at the zone-boundary point k = (1, 0, 0), is weak: its Kane energy 2|p|²/m is 0.05 eV, as a mean over polarisations (0.07 across c and 0.00 along c). No transition at that point up to 3.0 eV higher has a mean Kane energy of 1 eV. But absorption is strong just above that gap, so the transition across the least direct gap doesn't describe the edge.", "Some polarisation reaches 1 per μm at 3.98 eV, and at 6.48 eV all of them do, a spread of 2.51 eV. By axis, it is first reached at 3.98 eV across c and 6.48 eV along c.", "Up to 11 eV, the mean ε₂, smoothed, has peaks of 1.9 at 4.4 eV, 2.9 at 6.5 eV and 2.7 at 10.0 eV.", "The shift exceeds the gap that it corrects, so the strength of the absorption near the edge is uncertain. Where that absorption is strong, the index is uncertain too, even at long wavelengths. In a magnet one shift for all transitions is crude, and those within an ion's own shell, which colour many such crystals, are missing. Its magnetic order, with its orbitals, has less symmetry than the given structure, and so adds to any difference between polarisations. Domains, or warmth, would average that part out. Local fields, which are strong in a molecule or a molecular ion, would lower the index most along its bonds, and can halve the birefringence.", "The order of its spins splits polarisations that the given structure makes alike, so the spread of the onsets is unsure, and the birefringence may owe something to that order.", "The remaining notes are on the crystal's structure and ground state.", "Without a U, the gap in r²SCAN of a compound with moments on an open d shell can be several times too narrow."]}, "run_times": {"this_property": ["HSE06 single point with band energies (22 atoms, 3×3×3 k-mesh, bands at 7 k-points, spin-polarised): 4.0 min on 16 vCPUs (AMD EPYC).", "r²SCAN single point with independent-particle optics, 2 runs (22 atoms, 192 k-points, spin-polarised): 2.6 min (1 k-point for the optics, 41 empty bands) and 36 min (71 empty bands) on 16 vCPUs.", "Together these used 11 vCPU-hours."]}}